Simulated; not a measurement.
{"series": "CCHO* + O* → CCO* + OH*, on the clean faces of conductors", "what_changes": "the face", "about": "These values are gathered from the members' own records, and the series may have further members that aren't given here. A pair of members is compared in the methods that have both. The methods disagree on it if two put it in opposite orders, each by more than any stated margin, and it's otherwise too close to tell if one is within that margin. Signs are counted likewise. A percentage is null where the mean size is within the margin. Agreement between methods doesn't show that they're right.", "quantities": [{"quantity": "the reaction's energy, in eV", "methods_and_checks": ["Plane-wave PAW DFT. rev-vdW-DF2 made the structures and vibrations, from starts that learned potentials proposed, and r²SCAN+rVV10, optB88-vdW and RPBE are single points on those structures. optB88-vdW is close kin to rev-vdW-DF2, so their agreement shows little, and RPBE has no dispersion, so it binds large fragments too weakly. A star marks what is adsorbed. Each fragment is alone in its cell on a clean face, where a film that grows is crowded and rough. Energies are electronic, with no zero-point energy unless they say so. Against 9 binding energies of H, O and small molecules on Ru, Rh and Ir, derived from measurements, the mean absolute error was 0.33 eV (29% of the mean size) in rev-vdW-DF2, 0.49 (43%) in r²SCAN+rVV10, 0.33 (29%) in optB88-vdW and 0.29 (25%) in RPBE. In rev-vdW-DF2, all of them were too strong. RPBE's error is mostly that of NH₃ and two alkanes, which it binds too weakly or not at all. In rev-vdW-DF2, 7 differences between them of over 0.2 eV (0.61 on average) were 25% off, and 100% had the right sign. So rev-vdW-DF2 missed our pass mark (0.2 eV and 25%, with differences under 50% off and 85% right in sign). Trends between faces are barely tested. No measured case had a halogen, a precursor or a large ligand, or was on Mo or a compound."], "members": [{"member": "Ir(211)", "rev-vdW-DF2": 0.08, "r²SCAN+rVV10": 0.07, "optB88-vdW": 0.11, "RPBE": -0.08}, {"member": "Mo(111)", "rev-vdW-DF2": 0.35, "r²SCAN+rVV10": 0.29, "optB88-vdW": 0.42, "RPBE": 0.1}, {"member": "Mo(321)", "rev-vdW-DF2": 0.73, "r²SCAN+rVV10": 0.74, "optB88-vdW": 0.73, "RPBE": 0.56}, {"member": "Ru(10-11)", "rev-vdW-DF2": 0.29, "r²SCAN+rVV10": 0.32, "optB88-vdW": 0.22, "RPBE": 0.02}, {"member": "Ru(10-15)", "rev-vdW-DF2": 0.49, "r²SCAN+rVV10": 0.51, "optB88-vdW": 0.51, "RPBE": 0.34}], "agreement": {"margin": 0.05, "all methods but RPBE": {"on_each_member's_sign": {"agree": 5, "disagree": 0}, "on_each_pair's_order": {"agree": 9, "disagree": 0, "too_close_to_tell": 1}}, "all methods": {"on_each_member's_sign": {"agree": 3, "disagree": 1, "too_close_to_tell": 1}, "on_each_pair's_order": {"agree": 9, "disagree": 0, "too_close_to_tell": 1}}, "r²SCAN+rVV10 against rev-vdW-DF2": {"on_each_member's_sign": {"agree": 5, "disagree": 0}, "on_each_pair's_order": {"agree": 9, "disagree": 0, "too_close_to_tell": 1}, "mean_difference": -0.002, "mean_absolute_difference_as_percent_of_the_mean_size": 6.7, "mean_absolute_difference_in_changes_between_members_as_percent_of_their_mean_size": 14.0}, "optB88-vdW against rev-vdW-DF2": {"on_each_member's_sign": {"agree": 5, "disagree": 0}, "on_each_pair's_order": {"agree": 10, "disagree": 0}, "mean_difference": 0.01, "mean_absolute_difference_as_percent_of_the_mean_size": 9.8, "mean_absolute_difference_in_changes_between_members_as_percent_of_their_mean_size": 20.7}, "RPBE against rev-vdW-DF2": {"on_each_member's_sign": {"agree": 3, "disagree": 1, "too_close_to_tell": 1}, "on_each_pair's_order": {"agree": 10, "disagree": 0}, "mean_difference": -0.2, "mean_absolute_difference_as_percent_of_the_mean_size": 51.5, "mean_absolute_difference_in_changes_between_members_as_percent_of_their_mean_size": 22.0}}}, {"quantity": "the barrier, as the rise from the reactants to the highest of them, the top and the products, in eV", "methods_and_checks": ["Plane-wave PAW DFT. rev-vdW-DF2 made the structures and vibrations, from starts that learned potentials proposed, and r²SCAN+rVV10, optB88-vdW and RPBE are single points on those structures. optB88-vdW is close kin to rev-vdW-DF2, so their agreement shows little, and RPBE has no dispersion, so it binds large fragments too weakly. A star marks what is adsorbed. Each fragment is alone in its cell on a clean face, where a film that grows is crowded and rough. Energies are electronic, with no zero-point energy unless they say so. Against 15 barriers of small molecules on Ru, Rh, Ir and NiAl, derived from measurements (three are those of functionals that match molecular beams, one of them RPBE), the mean absolute error was 0.41 eV (46% of the mean size) in rev-vdW-DF2, 0.50 (55%) in r²SCAN+rVV10, 0.35 (39%) in optB88-vdW and 0.16 (18%) in RPBE. On average rev-vdW-DF2 put the 7 from the gas 0.56 eV (77%) too low, the 5 splittings on the surface 0.29 eV (31%) too low and the 3 recombinations 0.28 eV (22%) too high. In rev-vdW-DF2, 29 differences between them of over 0.2 eV (0.87 on average) were 58% off, and 86% had the right sign. So rev-vdW-DF2 missed our pass mark (0.2 eV and 25%, with differences under 50% off and 85% right in sign). RPBE met it. Trends between faces are barely tested. No measured case had a halogen, a precursor or a large ligand, or was on Mo or a silicide."], "members": [{"member": "Ir(211)", "rev-vdW-DF2": 1.62, "r²SCAN+rVV10": 1.83, "optB88-vdW": 1.58, "RPBE": 1.44}, {"member": "Mo(111)", "rev-vdW-DF2": 1.3, "r²SCAN+rVV10": 1.27, "optB88-vdW": 1.4, "RPBE": 1.23}, {"member": "Mo(321)", "rev-vdW-DF2": 1.6, "r²SCAN+rVV10": 1.72, "optB88-vdW": 1.65, "RPBE": 1.76}, {"member": "Ru(10-11)", "rev-vdW-DF2": 1.64, "r²SCAN+rVV10": 1.82, "optB88-vdW": 1.6, "RPBE": 1.36}, {"member": "Ru(10-15)", "rev-vdW-DF2": 2.19, "r²SCAN+rVV10": 2.3, "optB88-vdW": 2.21, "RPBE": 2.22}], "agreement": {"margin": 0.05, "all methods but RPBE": {"on_each_member's_sign": {"agree": 5, "disagree": 0}, "on_each_pair's_order": {"agree": 7, "disagree": 1, "too_close_to_tell": 2}}, "all methods": {"on_each_member's_sign": {"agree": 5, "disagree": 0}, "on_each_pair's_order": {"agree": 7, "disagree": 2, "too_close_to_tell": 1}}, "r²SCAN+rVV10 against rev-vdW-DF2": {"on_each_member's_sign": {"agree": 5, "disagree": 0}, "on_each_pair's_order": {"agree": 7, "disagree": 0, "too_close_to_tell": 3}, "mean_difference": 0.118, "mean_absolute_difference_as_percent_of_the_mean_size": 7.8, "mean_absolute_difference_in_changes_between_members_as_percent_of_their_mean_size": 30.2}, "optB88-vdW against rev-vdW-DF2": {"on_each_member's_sign": {"agree": 5, "disagree": 0}, "on_each_pair's_order": {"agree": 7, "disagree": 0, "too_close_to_tell": 3}, "mean_difference": 0.018, "mean_absolute_difference_as_percent_of_the_mean_size": 3.0, "mean_absolute_difference_in_changes_between_members_as_percent_of_their_mean_size": 20.3}, "RPBE against rev-vdW-DF2": {"on_each_member's_sign": {"agree": 5, "disagree": 0}, "on_each_pair's_order": {"agree": 7, "disagree": 0, "too_close_to_tell": 3}, "mean_difference": -0.068, "mean_absolute_difference_as_percent_of_the_mean_size": 8.6, "mean_absolute_difference_in_changes_between_members_as_percent_of_their_mean_size": 59.9}}}]}